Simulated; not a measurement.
{"formula": "KHg2AlBr4", "space_group": "P1", "property": "effective masses", "method": {"name": "r²SCAN+rVV10 without spin–orbit coupling or phonons, as the bare bands' conductivity masses, averaged over each edge's carriers at 300 K", "program": "The DFT code and BoltzTraP2 26.3.1", "known_error": "In our tests against HSE06 with spin–orbit coupling, r²SCAN's mean masses were 8% off for the electrons of 12 semiconductors and 13% off for the holes of nine, which were mostly too light."}, "notes": ["A carrier's mass is the harmonic mean over directions.", "The distance to the next band is the least at one k-point, among the states within 0.1 eV of the edge.", "Spin–orbit coupling on its heavy atoms can change the masses markedly.", "Coordinates of k are in the reciprocal axes of the conventional cell.", "The remaining notes are on the crystal's structure and ground state.", "The gap of a halide in r²SCAN+rVV10 is typically 25 to 35% too narrow, by our tests.", "With spin–orbit coupling a gap in r²SCAN+rVV10 is usually too narrow, so it needn't be nearer the real one than the gap without."], "caution": "The crystal's structure or ground state is in some doubt; see the notes after the results.", "structure": {"cell": {"a": 6.401, "b": 6.896, "c": 7.123, "alpha": 72.3, "beta": 64.04, "gamma": 84.83}, "sites": [["K", "1a", 0, 0, 0], ["Hg", "1a", 0.4173, 0.2178, 0.4839], ["Hg", "1a", 0.9559, 0.216, 0.4036], ["Al", "1a", 0.6429, 0.5521, 0.8387], ["Br", "1a", 0.0053, 0.5774, 0.8279], ["Br", "1a", 0.3743, 0.6834, 0.1072], ["Br", "1a", 0.5393, 0.2076, 0.9454], ["Br", "1a", 0.6512, 0.7003, 0.499]], "relaxed_in": "r²SCAN+rVV10", "starting_structure": "a calculated one from the Alexandria database"}, "values": {"electron_mass_mₑ": 0.81, "electron_masses_by_direction_mₑ": {"at 7° from a": 0.39, "at 11° from the normal to the ac plane": 1.3, "at 26° from the normal to the ab plane": 2.5}, "electron_density_of_states_mass_mₑ": 1.3, "effective_density_of_conduction_states_at_300_K_per_cm3": 3.7e+19, "conduction_bottom_at": "zone-boundary point k = (0, 0, 0.5)", "distance_to_the_next_conduction_band_eV": 0.66, "hole_mass_mₑ": 0.45, "hole_masses_by_direction_mₑ": {"at 2° from a": 0.17, "at 12° from b": 2.9, "at 12° from the normal to the ab plane": 3.9}, "hole_density_of_states_mass_mₑ": 1.1, "effective_density_of_valence_states_at_300_K_per_cm3": 3e+19, "valence_top_at": "zone-boundary point k = (0, 0, 0.5)", "distance_to_the_next_valence_band_eV": 1.6}, "ground_state": {"method": "r²SCAN+rVV10", "program": "dft", "energy_above_hull_meV_per_atom": 111, "magnetic_order": "none"}, "notes_on_the_results": {"notes": ["The remaining notes are on the crystal's structure and ground state.", "The crystal's relaxation moved far from the starting structure."]}, "run_times": {"this_property": ["r²SCAN+rVV10 single point with band energies, 5 runs (8 atoms, 48 k-points): from 5 s (bands at 110 k-points) to 24 s (bands at 320 k-points) on 16 vCPUs, summing to 77 s.", "BoltzTraP2, band interpolation and Boltzmann transport (8 atoms, 2 bands, 634 irreducible k-points): 6 s on 4 vCPUs (Intel Xeon).", "Together these used 21 vCPU-minutes."]}}